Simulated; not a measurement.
{"material": "amorphous SiO₂/largely crystalline HfO₂ with an oxide layer of 50% Gd and 50% Ta", "family": "dipole layers between amorphous silica and largely crystalline hafnia", "design": {"dopant": "Gd", "codopant": "Ta", "share": 50}, "added_cations_1e14_per_cm2": {"Gd": 3.63, "Ta": 3.63}, "method": "Learned potentials made this structure. NEP89 quenched the two films, and PET-MAD relaxed them, and then, with every mass set to 25 u, melted the middle of the stack at 5000 K, held it at 3200 K for 4.5 ps, cooled it to 1400 K in 9 ps and then to 100 K, and relaxed it. r²SCAN in VASP at 420 eV (PAW, Γ point, dipole correction) then relaxed it for up to 12 steps, towards 0.12 eV/Å. Atoms tagged 0 stayed where the potentials put them, and those tagged 2 moved as one body. A threshold shift is the vacuum step of a blank, which is the same stack with a layer of HfO₂, less this stack's. The learned potential is poor for open 4f shells, so it melted Y in place of Gd, and only the DFT relaxation tells the two apart. There Gd is trivalent, with its 4f electrons held in the core, so their levels are left out of the gap. Our DFT code has no PAW file of Eu, Gd or Yb with 4f in the core, so VASP calculated these cells. The undoped ones are our DFT code's.", "check_against_measurements": "This method missed its check: for six elements, differences between mean shifts were 0.32 V off, where 0.25 was allowed and predicting no change gives 0.44. That supports a large change's direction, and not its size. The other quantities are unchecked. Measured with Gd alone, in other stacks: about −0.35 V from a cap of unknown dose, though +0.11 V without the gate's silicon overlayer (Caraveo-Frescas et al., Applied Physics Letters, 2012).", "limits": "There is no silicon channel, gate metal or fixed charge, and the layer was put at the interface by hand. The potentials have no explicit long-range electrostatics. PET-MAD's energies favour large dipoles more than r²SCAN's do, so it probably exaggerates differences between layers. The slab's free faces can set its gap. The melt's height is fixed by an assumed volume for each oxide, which the added thickness mostly repeats.", "note": "This is one small glass. Its step scatters from glass to glass by 0.6 to 1.2 V, depending on the layer, so only the mean of many is a prediction. A state's shares are of its weight inside VASP's PAW spheres, and another division would give other shares.", "zero_of_the_shifts": "The blank only adds HfO₂ to HfO₂, which should shift nothing, yet its vacuum step lies 0.26 ± 0.05 V from that of the stack with no layer, for an unknown cause. So the zero of these shifts is unsure by about that much, and those from the blank were mostly more negative than the measured ones. This layer's mean shift is negative from the blank and positive from the stack with no layer, so the calculation doesn't show which way it moves a threshold.", "threshold_shift_of_all_cells_V": {"mean": -0.164, "standard_error": 0.07, "cells": 128, "mean_from_the_stack_with_no_layer": 0.1}, "r2SCAN": {"vacuum_step_hafnia_less_silica_eV": -1.85, "slab_gap_eV": 4.242, "highest_filled_state_shares": {"Si": 0.01, "O": 0.91, "Hf": 0.06, "Gd": 0.02, "Ta": 0.01}, "lowest_empty_state_shares": {"Si": 0.0, "O": 0.14, "Hf": 0.85, "Gd": 0.0, "Ta": 0.0}, "threshold_shift_V": 0.245, "largest_force_left_eV_per_angstrom": 0.822, "dopants": {"Gd": {"effective_coordination_number": 5.37, "oxygen_bond_angstrom": 2.279, "share_of_its_oxygens_on_Si": 0.3, "share_of_its_oxygens_on_Hf": 0.57}, "Ta": {"effective_coordination_number": 5.03, "oxygen_bond_angstrom": 1.942, "share_of_its_oxygens_on_Si": 0.15, "share_of_its_oxygens_on_Hf": 0.65}}, "Si_O_Si_bridges": 43, "oxygens_on_one_Si": 10, "O_O_bonds": 0}, "structure_from_the_learned_potentials": {"cell_angstrom": [10.5, 10.5, 30.0], "elements": "Si Si O O Si O O Si O Si Si Si O O O O Si Si O O O O Si O O O O O Si O Si O O O O O Si O Si O Si O O O O O O O O O Si O Si Si Si Si O Si O O O O O Si Si O O O O O O Si O Hf O Hf O O O O O O O O O Hf O Hf Hf O O O O O O Hf Hf O Hf Hf O O O O O O Hf Hf O Hf Hf Hf O O Hf O Hf O O Hf O Hf O O Hf Hf O Hf O O O O O O Hf O O O O Hf O Hf O O O O O O O O O O Gd Ta O Ta O O Ta O Gd O O O O Ta Gd Gd", "tags": "011000010001101000101101010110100101011010111000000101110001111011010101222121111121211212211212111121122221112122212222222212112221112211221111111111111111111111111111", "positions_angstrom": [[4.136, 7.156, 6.566], [7.242, 9.911, 12.3], [7.678, 2.798, 11.447], [8.192, 3.64, 8.884], [0.783, 10.255, 6.218], [3.46, 0.611, 9.25], [5.888, 6.121, 8.785], [4.093, 6.338, 11.923], [10.328, 5.417, 8.163], [1.398, 2.364, 6.712], [1.23, 7.497, 6.137], [10.131, 9.775, 13.098], [7.851, 9.538, 10.83], [1.045, 3.868, 6.288], [2.694, 2.885, 10.176], [9.166, 0.664, 9.083], [3.33, 0.616, 7.643], [4.938, 7.411, 9.181], [0.252, 8.912, 14.326], [4.761, 0.127, 7.103], [0.952, 6.831, 16.043], [7.921, 5.267, 13.46], [5.347, 4.935, 7.762], [2.981, 1.208, 12.078], [4.253, 4.158, 8.672], [0.405, 0.65, 12.95], [7.31, 9.97, 7.319], [1.046, 6.242, 10.27], [8.996, 8.364, 10.853], [4.71, 5.647, 6.447], [8.682, 3.527, 10.417], [0.608, 2.029, 8.092], [0.932, 1.259, 5.582], [1.139, 0.702, 10.27], [3.703, 7.352, 8.125], [4.23, 4.862, 11.261], [5.804, 9.42, 7.387], [5.258, 2.6, 10.626], [8.845, 5.871, 12.331], [8.168, 1.87, 6.938], [10.493, 1.492, 9.479], [9.794, 10.191, 6.814], [5.596, 2.951, 13.303], [6.264, 0.746, 12.265], [2.542, 6.526, 12.367], [0.265, 6.257, 5.694], [1.03, 7.616, 7.766], [5.348, 8.243, 6.319], [2.071, 10.156, 7.236], [5.714, 8.797, 8.891], [7.937, 3.423, 7.311], [10.058, 2.677, 10.476], [8.584, 0.428, 7.561], [2.647, 1.281, 10.489], [4.106, 3.668, 10.198], [1.206, 5.733, 11.856], [6.418, 3.913, 7.134], [10.377, 4.962, 6.601], [2.784, 7.264, 5.709], [4.477, 7.376, 10.721], [10.257, 8.934, 11.706], [8.976, 4.976, 10.978], [2.436, 1.995, 14.685], [0.256, 6.779, 8.932], [6.21, 2.373, 11.929], [8.238, 7.249, 11.741], [2.973, 2.084, 7.013], [9.539, 7.762, 9.442], [0.846, 8.879, 5.367], [1.38, 4.152, 12.202], [8.918, 4.305, 6.356], [0.459, 8.398, 15.848], [3.396, 0.43, 24.569], [10.016, 7.427, 23.106], [5.882, 2.178, 22.806], [8.572, 5.885, 20.497], [5.88, 5.677, 22.813], [9.811, 7.444, 20.988], [4.317, 2.087, 18.963], [6.83, 5.418, 19.502], [1.777, 3.663, 20.472], [7.312, 0.221, 20.478], [0.631, 9.176, 22.813], [7.761, 5.648, 16.238], [0.629, 5.678, 22.819], [9.494, 6.019, 16.792], [4.779, 9.214, 19.127], [2.103, 2.178, 24.198], [5.833, 7.362, 19.358], [8.645, 3.926, 24.574], [8.606, 2.183, 22.61], [1.758, 2.398, 17.765], [9.819, 0.399, 21.011], [3.358, 2.185, 22.614], [4.546, 7.405, 21.016], [10.016, 3.928, 23.102], [3.033, 2.065, 20.507], [6.784, 0.309, 17.627], [1.241, 2.391, 13.159], [0.43, 3.904, 18.903], [5.881, 9.177, 22.81], [4.09, 9.326, 14.544], [9.472, 3.961, 20.813], [3.357, 9.176, 22.617], [3.394, 3.927, 24.572], [8.603, 5.676, 22.617], [2.102, 5.676, 24.202], [3.265, 9.144, 20.522], [4.356, 5.995, 18.875], [8.575, 1.99, 20.468], [2.102, 9.176, 24.201], [5.753, 0.63, 19.277], [8.645, 0.43, 24.564], [8.643, 7.427, 24.576], [7.351, 9.176, 24.198], [9.826, 2.147, 18.932], [10.019, 0.428, 23.097], [6.204, 3.926, 24.623], [3.354, 5.676, 22.616], [7.353, 2.178, 24.194], [3.393, 7.426, 24.57], [4.769, 0.428, 23.099], [6.206, 0.429, 24.623], [0.954, 3.926, 24.629], [8.728, 9.175, 20.505], [7.351, 5.676, 24.2], [9.651, 5.664, 18.78], [5.426, 3.986, 19.041], [0.956, 0.428, 24.624], [0.953, 7.429, 24.633], [6.203, 7.428, 24.626], [1.9, 5.292, 18.563], [4.482, 0.495, 21.029], [2.104, 0.305, 19.956], [4.765, 3.927, 23.098], [8.605, 9.174, 22.615], [4.393, 3.996, 20.797], [9.262, 9.575, 18.628], [0.631, 2.179, 22.81], [4.766, 7.425, 23.1], [10.072, 3.976, 16.876], [2.918, 5.757, 20.324], [7.333, 7.635, 20.651], [7.126, 8.106, 18.009], [4.968, 6.752, 15.791], [4.542, 1.636, 15.986], [6.842, 8.978, 15.482], [8.525, 10.109, 13.301], [6.244, 8.814, 12.884], [1.265, 9.398, 16.798], [5.033, 6.504, 13.234], [9.394, 8.121, 16.391], [6.386, 4.718, 14.782], [3.167, 2.794, 16.445], [10.126, 2.793, 14.314], [7.906, 9.457, 16.981], [2.12, 7.575, 20.215], [9.313, 0.675, 16.451], [5.413, 8.102, 14.487], [2.678, 4.368, 15.565], [4.321, 0.974, 13.948], [7.526, 2.927, 15.594], [4.544, 4.042, 17.221], [10.401, 6.186, 12.73], [6.836, 2.563, 19.521], [9.236, 2.502, 15.888], [0.546, 0.345, 18.208], [3.087, 6.041, 16.766]]}, "structure_after_r2SCAN": {"cell_angstrom": [10.5, 10.5, 30.0], "elements": "Si Si O O Si O O Si O Si Si Si O O O O Si Si O O O O Si O O O O O Si O Si O O O O O Si O Si O Si O O O O O O O O O Si O Si Si Si Si O Si O O O O O Si Si O O O O O O Si O Hf O Hf O O O O O O O O O Hf O Hf Hf O O O O O O Hf Hf O Hf Hf O O O O O O Hf Hf O Hf Hf Hf O O Hf O Hf O O Hf O Hf O O Hf Hf O Hf O O O O O O Hf O O O O Hf O Hf O O O O O O O O O O Gd Ta O Ta O O Ta O Gd O O O O Ta Gd Gd", "tags": "011000010001101000101101010110100101011010111000000101110001111011010101222121111121211212211212111121122221112122212222222212112221112211221111111111111111111111111111", "positions_angstrom": [[4.136, 7.156, 6.566], [7.107, 9.843, 12.141], [7.651, 2.765, 11.424], [8.192, 3.64, 8.884], [0.783, 10.255, 6.218], [3.46, 0.611, 9.25], [5.888, 6.121, 8.785], [4.056, 6.322, 11.904], [10.328, 5.417, 8.163], [1.398, 2.364, 6.712], [1.23, 7.497, 6.137], [10.017, 10.038, 12.799], [7.714, 9.495, 10.667], [1.045, 3.868, 6.288], [2.66, 2.872, 10.182], [9.166, 0.664, 9.083], [3.33, 0.616, 7.643], [4.938, 7.411, 9.181], [0.306, 9.331, 13.998], [4.761, 0.127, 7.103], [0.615, 7.158, 15.533], [8.164, 5.478, 13.691], [5.347, 4.935, 7.762], [2.954, 1.198, 12.072], [4.253, 4.158, 8.672], [0.111, 0.989, 12.575], [7.31, 9.97, 7.319], [1.075, 6.297, 10.25], [8.922, 8.39, 10.723], [4.71, 5.647, 6.447], [8.67, 3.53, 10.419], [0.608, 2.029, 8.092], [0.932, 1.259, 5.582], [1.14, 0.678, 10.212], [3.703, 7.352, 8.125], [4.179, 4.835, 11.281], [5.804, 9.42, 7.387], [5.246, 2.604, 10.542], [8.899, 5.964, 12.353], [8.168, 1.87, 6.938], [10.491, 1.497, 9.47], [9.794, 10.191, 6.814], [5.534, 2.915, 13.199], [6.149, 0.692, 12.142], [2.533, 6.582, 12.37], [0.265, 6.257, 5.694], [1.03, 7.616, 7.766], [5.348, 8.243, 6.319], [2.071, 10.156, 7.236], [5.714, 8.797, 8.891], [7.937, 3.423, 7.311], [10.066, 2.722, 10.426], [8.584, 0.428, 7.561], [2.629, 1.258, 10.484], [4.067, 3.656, 10.178], [1.204, 5.816, 11.821], [6.418, 3.913, 7.134], [10.377, 4.962, 6.601], [2.784, 7.264, 5.709], [4.489, 7.347, 10.73], [10.168, 9.109, 11.469], [8.943, 4.952, 11.079], [2.393, 1.93, 14.586], [0.256, 6.779, 8.932], [6.168, 2.314, 11.839], [8.244, 7.284, 11.692], [2.973, 2.084, 7.013], [9.48, 7.704, 9.371], [0.846, 8.879, 5.367], [1.35, 4.238, 12.12], [8.918, 4.305, 6.356], [0.211, 8.731, 15.481], [2.86, 0.874, 23.694], [9.48, 7.871, 22.231], [5.346, 2.622, 21.93], [8.01, 6.354, 19.67], [5.344, 6.121, 21.938], [9.188, 7.903, 20.152], [3.711, 2.725, 18.181], [6.335, 5.881, 18.628], [1.236, 4.193, 19.86], [6.704, 0.674, 19.535], [0.095, 9.62, 21.938], [7.12, 6.202, 15.918], [0.093, 6.122, 21.944], [9.015, 6.34, 15.965], [4.269, 9.665, 18.221], [1.567, 2.622, 23.322], [5.284, 7.763, 18.421], [8.109, 4.37, 23.699], [8.07, 2.627, 21.735], [1.328, 2.751, 17.416], [9.236, 0.86, 20.11], [2.822, 2.629, 21.738], [4.031, 7.842, 20.125], [9.48, 4.371, 22.228], [2.458, 2.572, 19.734], [6.766, 0.954, 16.956], [1.18, 2.518, 13.075], [-0.114, 4.442, 18.29], [5.345, 9.62, 21.935], [3.717, 9.306, 14.021], [8.935, 4.369, 19.948], [2.821, 9.619, 21.742], [2.858, 4.371, 23.697], [8.067, 6.12, 21.742], [1.566, 6.12, 23.327], [2.82, 9.588, 19.674], [3.797, 6.274, 18.161], [7.963, 2.357, 19.597], [1.566, 9.62, 23.326], [5.137, 1.116, 18.14], [8.109, 0.874, 23.689], [8.107, 7.871, 23.701], [6.815, 9.62, 23.323], [9.184, 2.636, 17.915], [9.483, 0.872, 22.222], [5.668, 4.37, 23.748], [2.817, 6.12, 21.741], [6.817, 2.622, 23.319], [2.857, 7.87, 23.696], [4.233, 0.872, 22.224], [5.67, 0.873, 23.748], [0.417, 4.37, 23.754], [7.91, 9.526, 19.629], [6.815, 6.12, 23.326], [9.158, 6.153, 18.001], [4.971, 4.486, 18.313], [0.42, 0.872, 23.749], [0.417, 7.873, 23.758], [5.667, 7.872, 23.751], [1.388, 5.7, 17.896], [4.038, 1.002, 20.1], [1.611, 0.741, 19.46], [4.229, 4.371, 22.223], [8.069, 9.617, 21.74], [3.898, 4.413, 20.073], [8.952, 9.877, 17.981], [0.095, 2.623, 21.935], [4.23, 7.869, 22.225], [9.814, 4.48, 16.271], [2.403, 6.232, 19.619], [6.646, 7.94, 19.938], [6.803, 8.844, 17.694], [4.62, 7.454, 16.042], [4.24, 1.442, 16.21], [6.365, 9.523, 15.116], [8.399, 10.132, 13.111], [6.151, 8.701, 12.702], [0.986, 9.638, 16.539], [4.901, 6.433, 13.318], [9.06, 8.469, 15.751], [6.154, 4.797, 14.553], [2.9, 2.953, 16.23], [10.127, 2.985, 14.188], [7.739, 9.983, 16.387], [1.616, 8.051, 19.428], [9.197, 0.832, 15.819], [5.156, 8.246, 14.351], [2.192, 4.395, 15.262], [4.303, 0.948, 13.944], [7.371, 3.137, 15.308], [4.52, 4.272, 16.329], [10.448, 6.35, 12.687], [6.26, 3.01, 18.708], [9.068, 2.769, 15.692], [0.138, 0.662, 17.83], [2.565, 6.339, 16.123]]}, "run_times": ["melt and quench of 2 cells with the learned potential PET-MAD, 64 runs (168 atoms): 2,312 to 5,656 s each on 4 vCPUs (AMD EPYC, Intel Xeon).", "r²SCAN relaxation in VASP, 128 runs (168 atoms): 1,260 to 5,704 s each on 16 vCPUs (AMD EPYC, Intel Xeon).", "HSE06 single point in VASP, 4 runs (168 atoms): 2,047 to 4,325 s each on 16 vCPUs (AMD EPYC)."]}